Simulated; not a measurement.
{"formula": "Tl2Sr(SeO4)2", "space_group": "R-3m", "property": "large polarons", "method": {"name": "r²SCAN, by Fröhlich's model and Feynman's solution of it, from the band masses, the Born charges and the vibrations at Γ", "program": "dft", "known_error": "In our tests on six simple semiconductors and halides, the electrons' coupling lay within 20% of the value that follows from measurements in five (listed by Devreese, arXiv:cond-mat/0004497) and was half of it in CuCl (whose measured phonon we took from memory), and holes, edges of d or f bands and compounds of Pb, Bi or Po weren't tested."}, "notes": ["Spin–orbit coupling is left out. Where an edge is made of the levels of Tl or Se, other than s levels, it can change that carrier's mass severalfold, and the other values change with the mass.", "Masses are in electron masses, at the polar phonons' energy from each band edge, and α is the Fröhlich coupling. The model leaves out short-range forces, which can trap a carrier whatever its α.", "Here k is in the reciprocal vectors of the cell that is given.", "The remaining notes are on the crystal's structure and ground state.", "The gap in r²SCAN is typically 20 to 30% too narrow, by our tests."], "caution": "Some of these results are doubtful; see the notes after them.", "structure": {"cell": {"a": 5.749, "c": 22.287}, "sites": [["Tl", "6c", 0, 0, 0.2017], ["Sr", "3a", 0, 0, 0], ["Se", "6c", 0, 0, 0.3954], ["O", "6c", 0, 0, 0.3216], ["O", "18h", 0.1566, 0.8434, 0.5802]], "relaxed_in": "r²SCAN", "starting_structure": "a calculated one from the Materials Cloud three-dimensional crystals database, as copied in the data set Massive Atomic Diversity"}, "values": {"electron_frohlich_coupling": null, "electron_polaron_binding_meV": null, "electron_polaron_mass_m_e": null, "hole_frohlich_coupling": null, "hole_polaron_binding_meV": null, "hole_polaron_mass_m_e": null, "mean_longitudinal_polar_phonon_meV": null}, "ground_state": {"method": "r²SCAN", "program": "dft", "energy_above_hull_meV_per_atom": 0, "magnetic_order": "none"}, "notes_on_the_results": {"notes": ["A vibration at Γ is imaginary, at 59i cm⁻¹, so the crystal would distort. That vibration's kinetic energy is 59% O and 36% Sr.", "ε∞ is 3.50. What follows is for the undistorted crystal, and leaves out any vibration that stays imaginary with the long wave's own field. By the others, 1/ε∞ − 1/ε₀, as a mean over directions, is 0.249. The longitudinal polar modes that screen most lie between 9 and 110 meV. One mean stands for them only roughly. Of all this, only ε∞ counts as a value.", "Electrons, at the zone-boundary point k = (0, 0, 1.5): the conductivity mass is 0.65, and α uses ⟨√m⟩² = 0.70. Summed over the polar modes, α is 5.67, and with a mean phonon of 23 meV the length √(ħ/2mω) is 15.4 Å. The polaron is bound by 144 meV, and its mass is 4.5. The polaron's binding and mass are unsure, since so strongly coupled a carrier may well trap itself and hop, which a large polaron's model doesn't describe. None of these numbers for the electrons counts as a value, since the crystal would distort.", "Holes, at the zone-boundary point k = (0, 0.5, 1): the conductivity mass is 2.7, and α uses ⟨√m⟩² = 4.3. Summed over the polar modes, α is 14.37, and with a mean phonon of 23 meV the length √(ħ/2mω) is 6.2 Å. The polaron is bound by 563 meV, and its mass is 18000. With the band's anisotropy, the coupling is taken to add to the polaron's mass as α = 24.44 would in a round band. By direction and band, the masses run from about 0.88 to 24 or more, so one mass stands for them only roughly. The polaron's binding and mass are unsure, since so strongly coupled a carrier may well trap itself and hop, which a large polaron's model doesn't describe. None of these numbers for the holes counts as a value, since the crystal would distort."]}, "run_times": {"this_property": ["r²SCAN DFPT Γ-point phonons, permittivity and Born charges with their ground state (13 atoms, 49 k-points, further k-points of its own for the field's response): 22 s on 16 vCPUs (AMD EPYC).", "r²SCAN single point with band energies (13 atoms, 49 k-points, bands at 56 k-points): 14 s on 4 vCPUs (AMD EPYC).", "r²SCAN single point with band energies (13 atoms, 49 k-points, bands at 98 k-points): 5 s on 16 vCPUs (AMD EPYC).", "Together these used 8.1 vCPU-minutes."]}}